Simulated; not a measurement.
{"formula": "CdZnO2", "space_group": "Pmn2_1", "property": "electric field gradients and quadrupole couplings", "method": {"name": "r²SCAN", "program": "dft", "known_error": "In our tests on 74 crystals, 83 quadrupole couplings of various elements lay typically 10% from the measured ones, and within 25% four times in five, though small ones can be far off."}, "notes": ["The gradients are for atoms at rest. Vzz is the tensor's principal value of largest size. A coupling is the size of eQVzz/h, for the isotope's tabulated quadrupole moment Q (Stone, IAEA, INDC(NDS)-0833, 2021). A site's number counts its element's sites in the structure's order.", "The remaining notes are on the crystal's structure and ground state.", "The gap of an oxide of Zn, Cd, In or tetravalent Sn in r²SCAN is often half the real one."], "caution": "Some of these results are doubtful; see the notes after them.", "values": {"sites": {"Cd": {"Vzz_1e21_V_per_m2": 2.78, "asymmetry": 0.81}, "Zn": {"Vzz_1e21_V_per_m2": 1.06, "asymmetry": 0.38, "Vzz_axis": "at 66° to its shortest bond (to O)", "isotope": "67Zn", "quadrupole_coupling_size_MHz": 3.11, "highest_NQR_line_MHz": 0.909}, "O1": {"Vzz_1e21_V_per_m2": 0.92, "asymmetry": 0.44, "isotope": "17O", "quadrupole_coupling_size_MHz": 0.57, "highest_NQR_line_MHz": 0.165}, "O2": {"Vzz_1e21_V_per_m2": -1.99, "asymmetry": 0.58, "isotope": "17O", "quadrupole_coupling_size_MHz": 1.23, "highest_NQR_line_MHz": 0.349}}}, "structure": {"cell": {"a": 3.366, "b": 6.925, "c": 4.734}, "sites": [["Cd", "2a", 0, 0.1399, 0], ["Zn", "2a", 0, 0.6143, 0.0076], ["O", "2a", 0, 0.3991, 0.7321], ["O", "2a", 0, 0.8571, 0.7968]], "relaxed_in": "r²SCAN", "starting_structure": "a calculated one from the Alexandria database"}, "ground_state": {"method": "r²SCAN", "program": "dft", "energy_above_hull_meV_per_atom": 66, "magnetic_order": "none"}, "notes_on_the_results": {"notes": ["Where the asymmetry is near 1, Vzz's sign and axis say little.", "The remaining notes are on the crystal's structure and ground state.", "Another structure of this formula, one from Alexandria in space group Pna2_1, lies 25 meV per atom below the crystal."]}, "run_times": {"this_property": ["r²SCAN single point with electric field gradients (8 atoms, 336 k-points): 14 s on 4 vCPUs (AMD EPYC)."]}}